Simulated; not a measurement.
{"formula": "Y4MgRu2Ag", "space_group": "R-3m", "property": "plasma frequency and Fermi velocity", "method": {"name": "r²SCAN", "program": "The DFT code and BoltzTraP2 26.3.1", "known_error": "In our tests on 28 metals, its plasma frequencies missed the measured ones by 13% in the median and were mostly too high, most of all in the magnets Fe and FeSn, at 1.7 and 2.6 times the measured."}, "notes": ["BoltzTraP2 interpolated the bands from 132 irreducible k-points. The sums over the Fermi surface are at 300 K, without spin–orbit coupling. The plasma frequency is Drude's, unscreened. All electrons are taken to have one mean free path λ, which isn't calculated. Correlations that make electrons heavier are left out."], "values": {"plasma_frequency_eV": 4.23, "rms_fermi_velocity_1e5_m_per_s": 4.82, "resistivity_times_mean_free_path_1e-16_ohm_m2": 13.9, "lowest_plasma_frequency_eV": 4.07, "highest_plasma_frequency_eV": 4.31, "resistivity_times_mean_free_path_along_best_axis_1e-16_ohm_m2": 13.3, "resistivity_times_mean_free_path_along_worst_axis_1e-16_ohm_m2": 15.0}, "structure": {"cell": {"a": 4.982, "c": 24.435}, "sites": [["Y", "6c", 0, 0, 0.1269], ["Y", "6c", 0, 0, 0.3769], ["Mg", "3a", 0, 0, 0], ["Ru", "6c", 0, 0, 0.2523], ["Ag", "3b", 0, 0, 0.5]], "relaxed_in": "r²SCAN", "starting_structure": "a calculated one from the Alexandria database"}, "ground_state": {"method": "r²SCAN", "program": "dft", "energy_above_hull_meV_per_atom": 71, "magnetic_order": "none"}, "notes_on_the_results": {"notes": ["The plasma frequency is 4.31 eV in the ab plane and 4.07 along c, with a root mean square of 4.23. On their own k-mesh, these sums have 0.65 states per eV and atom at the Fermi level.", "The resistivity times λ is 13.3 × 10⁻¹⁶ Ω m² in the ab plane and 15.0 along c, with a harmonic mean of 13.9."]}, "run_times": {"this_property": ["r²SCAN single point with band energies, 2 runs (8 atoms, 256 k-points): 13 s (bands at 58 k-points) and 17 s (bands at 132 k-points) on 4 vCPUs (AMD EPYC).", "r²SCAN single point with band energies (8 atoms, 256 k-points, bands at 320 k-points): 12 s on 16 vCPUs (AMD EPYC).", "BoltzTraP2, band interpolation and Boltzmann transport, 2 runs (8 atoms, 4 bands): 4 s (58 irreducible k-points) and 5 s (132 irreducible k-points) on 4 vCPUs (AMD EPYC).", "Together these used 5.8 vCPU-minutes."]}}